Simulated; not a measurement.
{"formula": "BaSr3Cu4", "space_group": "P3m1", "property": "surface energy and work function", "of": {"face": "(0 0 0 1)", "terminations": ["Sr, with 2 Cu at 1.98 Å, Sr at 3.96 Å and Ba at 7.93 Å beneath it as cut", "Sr, with 2 Cu at 1.97 Å and Ba at 4.11 Å beneath it as cut"]}, "method": {"name": "r²SCAN+rVV10 on a slab", "program": "dft", "known_error": "In our r²SCAN tests, work functions were 0.2 eV too low on average and up to 0.7 (37 faces of 16 crystals), and five elements' mean surface energies within 21% of measurement; compounds' are untested."}, "notes": ["The surface stress is rough: in our test on one face of a metal, it went from 0.8 to 1.9 N/m with the mesh and the thickness.", "Layers, chains or molecules can stay where the learned potential left them, with forces under the limit, so the outer atoms' moves are unsure.", "The cut breaks no bond between nearest neighbours.", "The slab's two sides differ, so its energy and stress are their means, and any pair of numbers is in the order of the terminations.", "The slab is bare and stoichiometric. A learned potential (PET-OMat) chose its cut and starting positions, from which r²SCAN+rVV10 relaxed it, with its middle held. A reconstruction may have been missed, and no other thickness was tried."], "structure": {"cell": {"a": 4.302, "c": 15.779}, "sites": [["Ba", "1a", 0, 0, 0], ["Sr", "1a", 0, 0, 0.2605], ["Sr", "1b", "1/3", "2/3", 0.4976], ["Sr", "1b", "1/3", "2/3", 0.7488], ["Cu", "1a", 0, 0, 0.6229], ["Cu", "1b", "1/3", "2/3", 0.136], ["Cu", "1c", "2/3", "1/3", 0.1358], ["Cu", "1c", "2/3", "1/3", 0.623]], "relaxed_in": "r²SCAN+rVV10", "starting_structure": "a calculated one from the Open Quantum Materials Database", "slab": {"atoms": 8, "thickness_A": 15.8, "surface_cell": {"a": 4.3, "b": 4.3, "gamma": 120.0}}}, "values": {"mean_surface_energy_J_per_m2": 0.36, "cleavage_energy_meV_per_A2": 45.6, "work_function_eV": [2.81, 2.81], "mean_tensile_surface_stress_averaged_over_directions_N_per_m": -0.1, "outer_atoms_move_out_from_slab_middle_A": [{"Sr": -0.05}, {"Sr": -0.03}]}, "ground_state": {"method": "r²SCAN+rVV10", "program": "dft", "energy_above_hull_meV_per_atom": 4, "magnetic_order": "none"}, "notes_on_the_results": {"notes": ["Another cut of this face gives 0.37 J/m², as the mean of its two sides."]}, "run_times": {"this_property": ["The learned potential PET-OMat, first guess at the structure, which DFT may not use (8 atoms): 6 s on 4 vCPUs (AMD EPYC).", "The learned potential PET-OMat, screening and relaxations of candidate slabs (at most 112 atoms, 14 faces): 2.8 min on 16 vCPUs (AMD EPYC).", "r²SCAN+rVV10 relaxation in a fixed cell, 2 runs (8 atoms, 81 k-points, cell with vacuum, 4 steps): 9 to 12 s each on 16 vCPUs (Intel Xeon).", "r²SCAN+rVV10 single point, 2 runs (8 atoms, 169 k-points, cell with vacuum): 46 to 47 s each on 4 vCPUs (Intel Xeon).", "r²SCAN+rVV10 single point (8 atoms, 845 k-points): 29 s on 16 vCPUs (Intel Xeon).", "Together these used 65 vCPU-minutes.", "These runs were for 2 cuts of its faces together."]}}